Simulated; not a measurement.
{"formula": "AlTe", "space_group": "C2/m", "property": "phonon spectrum", "method": {"name": "harmonic phonons by finite displacements in r²SCAN+rVV10", "program": "The DFT code for the forces and phonopy 4.13 for the interpolation, with our own scripts for the force constants and sums", "known_error": "In our tests of r²SCAN on insulators without moments, the highest optical frequency at Γ, without any longitudinal shift, was typically 1.3% from the measured one (91 crystals) and the entropy at 298 K 1.2% (62), with nine in ten within about 6 and 4%, but one soft polar mode was 30% too low."}, "notes": ["The force constants are from frozen waves at 6 distinct wavevectors, on a superlattice that is at least 8 Å across.", "The LO–TO splitting is from Born charges and ε∞ found by perturbation theory with r²SCAN.", "The sums over the modes are given whether or not the crystal survives to each temperature, and leave out anharmonicity and thermal expansion.", "An instability between the calculated wavevectors could be missed, as could a weak one to a uniform strain.", "The Debye temperature is that of a Debye spectrum with the same mean frequency, and can lie far from the usual one, which rests on the sound waves.", "The dispersion's lines are in the reciprocal axes of the conventional cell, and run from Γ up to the wave that doubles the primitive cell. A point with * is interpolated, which is least sure for the lowest branches, and can make a real mode imaginary. At ζ = 0 the longitudinal modes have their shift for that direction. On a superlattice under 10 Å across, a low mode with * can be off by half or more, as one was in our test of HfVGe.", "Wavevectors q are in the reciprocal axes of the conventional cell.", "The values leave out spin–orbit coupling.", "The remaining notes are on the crystal's structure and ground state.", "The gap in r²SCAN+rVV10 is typically 20 to 30% too narrow, by our tests."], "caution": "Some of these results are doubtful; see the notes after them.", "structure": {"cell": {"a": 17.989, "b": 4.093, "c": 10.701, "beta": 106.44}, "sites": [["Al", "4i", 0.0656, 0, 0.0864], ["Al", "4i", 0.255, 0, 0.6962], ["Al", "4i", 0.3592, 0, 0.5782], ["Te", "4i", 0.0451, 0, 0.3265], ["Te", "4i", 0.3432, 0, 0.3234], ["Te", "4i", 0.344, 0, 0.9431]], "relaxed_in": "r²SCAN+rVV10", "starting_structure": "a calculated one from the Alexandria database"}, "values": {"has_imaginary_modes": false, "highest_frequency_cm-1": 441, "optical_frequencies_at_gamma_cm-1": [43, 48, 48, 53, 56, 62, 70, 71, 76, 84, 89, 99, 113, 114, 116, 203, 206, 229, 245, 246, 250, 251, 256, 256, 266, 289, 301, 311, 319, 331, 416, 419, 441], "frequencies_at_zone_boundary_cm-1": {"q = (0, 0, 1/2)": [9, 21, 29, 36, 42, 46, 61, 62, 66, 70, 70, 76, 77, 90, 99, 107, 111, 121, 204, 219, 225, 245, 246, 249, 251, 255, 257, 270, 298, 310, 314, 316, 329, 412, 425, 438], "q = (1, 0, 0)": [17, 29, 31, 40, 48, 49, 58, 63, 65, 67, 69, 73, 77, 87, 98, 108, 111, 121, 205, 214, 225, 245, 245, 249, 250, 255, 257, 269, 298, 308, 311, 313, 326, 412, 424, 437], "q = (1, 0, 1/2)": [19, 25, 32, 50, 51, 55, 58, 59, 60, 66, 71, 73, 81, 86, 101, 108, 111, 115, 205, 206, 229, 245, 245, 249, 250, 255, 256, 265, 292, 306, 313, 316, 322, 416, 418, 441], "q = (1/2, 1/2, 0)": [48, 55, 58, 59, 63, 70, 73, 78, 80, 86, 87, 93, 96, 97, 105, 121, 125, 129, 190, 207, 207, 254, 257, 257, 257, 261, 262, 286, 296, 300, 308, 309, 312, 412, 424, 424], "q = (1/2, 1/2, 1/2)": [52, 54, 54, 62, 71, 73, 75, 76, 80, 84, 85, 92, 94, 97, 105, 121, 124, 128, 191, 207, 207, 254, 257, 257, 257, 262, 262, 287, 296, 300, 307, 308, 309, 412, 423, 424]}, "dispersion_cm-1": {"(ζ, 0, 0)": {"ζ = 0": [0, 0, 0, 43, 48, 48, 53, 56, 61, 70, 71, 75, 84, 89, 99, 113, 115, 116, 206, 211, 230, 245, 246, 250, 251, 256, 256, 266, 297, 303, 311, 319, 331, 416, 420, 441], "ζ = 1/2*": [14, 20, 25, 36, 44, 51, 59, 60, 62, 69, 71, 74, 81, 88, 98, 110, 112, 119, 206, 213, 228, 245, 245, 249, 250, 255, 256, 268, 298, 306, 311, 317, 328, 414, 422, 439], "ζ = 1": [17, 29, 31, 40, 48, 49, 58, 63, 65, 67, 69, 73, 77, 87, 98, 108, 111, 121, 205, 214, 225, 245, 245, 249, 250, 255, 257, 269, 298, 308, 311, 313, 326, 412, 424, 437]}, "(0, ζ, 0)": {"ζ = 0": [0, 0, 0, 43, 48, 48, 53, 56, 61, 70, 71, 76, 84, 89, 99, 113, 114, 116, 203, 206, 229, 245, 246, 251, 251, 256, 266, 289, 290, 301, 311, 319, 331, 416, 419, 441], "ζ = 1/2*": [52, 53, 57, 58, 63, 68, 76, 78, 79, 84, 88, 93, 96, 97, 105, 121, 125, 129, 190, 207, 207, 254, 257, 257, 258, 262, 262, 288, 292, 305, 306, 310, 311, 412, 424, 424], "ζ = 1": [17, 29, 31, 40, 48, 49, 58, 63, 65, 67, 69, 73, 77, 87, 98, 108, 111, 121, 205, 214, 225, 245, 245, 249, 250, 255, 257, 269, 298, 308, 311, 313, 326, 412, 424, 437]}, "(0, 0, ζ)": {"ζ = 0": [0, 0, 0, 43, 48, 48, 53, 56, 61, 70, 71, 75, 84, 89, 99, 113, 115, 116, 206, 212, 234, 245, 246, 250, 251, 256, 256, 266, 295, 308, 311, 319, 331, 416, 420, 441], "ζ = 1/4*": [9, 13, 28, 33, 42, 48, 59, 60, 62, 71, 71, 75, 82, 89, 99, 110, 113, 119, 205, 215, 230, 245, 246, 249, 251, 255, 256, 268, 296, 309, 312, 318, 330, 414, 422, 439], "ζ = 1/2": [9, 21, 29, 36, 42, 46, 61, 62, 66, 70, 70, 76, 77, 90, 99, 107, 111, 121, 204, 219, 225, 245, 246, 249, 251, 255, 257, 270, 298, 310, 314, 316, 329, 412, 425, 438]}}, "density_of_states": {"bin_width_cm-1": 25, "percent_of_modes": [1, 7, 16, 15, 10, 1, 0, 2, 6, 2, 16, 6, 9, 0, 0, 0, 6, 3]}, "mean_frequency_cm-1": 184, "mean_frequency_by_element_cm-1": {"Al": 268, "Te": 99}, "debye_temperature_of_the_mean_frequency_K": 353, "widest_gap_cm-1": 80, "branch_groups": [{"branches": 18, "range_cm-1": [0, 129], "kinetic_energy_percent": {"Te": 88, "Al": 12}}, {"branches": 3, "range_cm-1": [190, 234], "kinetic_energy_percent": {"Al": 77, "Te": 23}}, {"branches": 12, "range_cm-1": [245, 331], "kinetic_energy_percent": {"Al": 88, "Te": 12}}, {"branches": 3, "range_cm-1": [411, 441], "kinetic_energy_percent": {"Al": 98}}], "zero_point_energy_meV_per_atom": 34.2, "vibrational_free_energy_meV_per_atom": {"50 K": 33, "100 K": 28, "200 K": 6, "298 K": -26, "600 K": -165, "1000 K": -409}, "vibrational_entropy_J_per_K_mol_atoms": {"50 K": 6.0, "100 K": 14.1, "200 K": 26.7, "298 K": 35.5, "600 K": 52.1, "1000 K": 64.6}, "isochoric_heat_capacity_J_per_K_mol_atoms": {"50 K": 8.8, "100 K": 14.9, "200 K": 20.9, "298 K": 22.9, "600 K": 24.4, "1000 K": 24.7}, "isochoric_specific_heat_at_298_K_J_per_g_K": 0.296, "mean_on_site_force_constant_N_per_m": {"Al": 130, "Te": 106}, "rms_displacement_along_one_axis_at_298_K_Å": {"Al": 0.128, "Te": 0.126}, "rms_displacement_along_one_axis_at_0_K_Å": {"Al": 0.057, "Te": 0.043}, "rms_displacement_by_axis_at_298_K_Å": {"Al": {"a": 0.137, "b": 0.122, "c": 0.131}, "Te": {"a": 0.138, "b": 0.113, "c": 0.128}}}, "ground_state": {"method": "r²SCAN+rVV10", "program": "dft", "energy_above_hull_meV_per_atom": 3, "magnetic_order": "none"}, "notes_on_the_results": {"notes": ["The optical frequencies at Γ are without the shift of the longitudinal modes, which takes none above the highest.", "The zone's boundary is listed only where a wave doubles the cell. The softest mode there has 86% of its kinetic energy on Te and 14% on Al.", "The displacements are rough, since they rest on long waves that slide layers, chains or molecules past one another.", "The remaining notes are on the crystal's structure and ground state.", "An estimate puts this formula's other structure higher. It rests on a stored DFT result in the DFT code's r²SCAN, shifted by a fit to the scale of the DFT code's r²SCAN+rVV10. Only the shift depends on a structure that a learned potential relaxed."]}, "run_times": {"this_property": ["r²SCAN+rVV10 single point (12 atoms, 80 k-points): 25 s on 4 vCPUs (AMD EPYC).", "r²SCAN+rVV10 single point, 96 runs: from 7 s (12 atoms, 80 k-points) to 46 s (24 atoms, 40 k-points) on 16 vCPUs, summing to 36 min.", "r²SCAN DFPT permittivity and Born charges with their ground state (12 atoms, 60 k-points, further k-points of its own for the field's response): 26 s on 16 vCPUs (AMD EPYC).", "phonopy, phonon spectrum and thermal properties from given force constants (12 atoms): 5 s on 4 vCPUs (AMD EPYC).", "phonopy, phonon density of states from given force constants (12 atoms): 3 s on 4 vCPUs (AMD EPYC).", "phonopy, phonon dispersion from given force constants (12 atoms): 2 s on 4 vCPUs (AMD EPYC).", "Together these used 9.7 vCPU-hours."]}}